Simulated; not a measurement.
{"formula": "Ca2LaYTe4", "space_group": "P2/m", "property": "optical response and colour of a metal", "method": {"name": "r²SCAN+rVV10", "program": "dft", "known_error": "In our tests on 21 metals, its reflectance near 633 nm missed the measured one by 4 percentage points in the median, but by 19 to 28 in copper, TiN and AuAl₂, and in an earlier test by 38 in VN."}, "notes": ["The spectrum is that of independent particles, without local fields or spin–orbit coupling. The free electrons' damping isn't calculated, but taken as 0.1 eV. The transitions between bands are smeared by 0.1 eV, and their lifetimes, which would smooth peaks and dips, are left out.", "A reflectance is a flat surface's at normal incidence, and the colour is that of its mirror reflection in daylight. They and ε are means over polarisations. The film is free-standing and has that mean ε, and the sunlight is AM1.5G. The sphere is far smaller than the wavelength, and a value for a range is a mean over photon energy. The dip is the lowest clear local minimum from 390 to 750 nm, and its place is only rough.", "r²SCAN+rVV10 misplaces the f levels of La, so the transitions from or to them are unreliable.", "The lowest plasmon is taken as the first energy at which ε₁ rises through zero with an ε₂ under 2, or under 5 if that zero is sharp. The strongest peak of energy loss can lie far higher."], "values": {"unscreened_plasma_energy_of_free_electrons_eV": 3.75, "least_unscreened_plasma_energy_over_polarisations_eV": 3.13, "polarisation_of_plasmon_and_onset": "in the direction in which the crystal conducts best", "lowest_plasmon_eV": 1.61, "interband_onset_eV": null, "width_of_clear_window_above_plasmon_eV": 0.0, "reflectance_percent": {"450 nm": 21, "550 nm": 14, "633 nm": 12, "650 nm": 11}, "permittivity_at_633_nm": {"ε1": 3.1, "ε2": 2.0}, "dip_in_reflectance": {"wavelength_nm": 670, "reflectance_percent": 11}, "interband_ε2": {"0.5 eV": 0.96, "0.75 eV": 6.5, "1 eV": 3.4, "1.25 eV": 1.7, "1.5 eV": 1.7, "2 eV": 1.8, "3 eV": 3.0, "5 eV": 9.0}, "colour_CIELAB": {"L*": 44, "a*": 3, "b*": -14, "C*": 15}, "sunlight_absorbed_by_an_opaque_piece_percent": 65, "daylight_through_a_10_nm_film_percent": 81, "width_of_hyperbolic_range_eV": 0.0, "absorption_of_a_small_sphere_in_water_um2_per_um3": {"400 to 700 nm": 6.9, "700 to 1350 nm": 23}, "mean_interband_ε2_from_800_to_2500_nm": 3.1}, "structure": {"cell": {"a": 7.691, "b": 4.427, "c": 7.808, "beta": 109.05}, "sites": [["Ca", "1a", 0, 0, 0], ["Ca", "1e", 0.5, 0.5, 0], ["La", "1f", 0, 0.5, 0.5], ["Y", "1g", 0.5, 0, 0.5], ["Te", "2m", 0.2606, 0, 0.7565], ["Te", "2n", 0.2579, 0.5, 0.2496]], "relaxed_in": "r²SCAN+rVV10", "starting_structure": "a calculated one from the Alexandria database"}, "ground_state": {"method": "r²SCAN+rVV10", "program": "dft", "energy_above_hull_meV_per_atom": 43, "magnetic_order": "none"}, "notes_on_the_results": {"notes": ["The free electrons' plasma energy is 3.75 eV (4.0 along a, 4.0 along b and 3.1 perpendicular to the ab plane). The plasmon is given for light polarised in the direction in which the crystal conducts best. With the transitions between bands, the lowest plasmon lies at 1.61 eV, where that polarisation's ε₁ rises through zero and ε₂, with the free electrons' part, is 2.0.", "Up to 8 eV, the mean ε₂ of the transitions between bands has local peaks of 7.2 at 0.8 eV and 9.6 at 5.8 eV. For light polarised in the direction in which the crystal conducts best, the ε₂ of the transitions between bands is already over 1 at 0.3 eV, the lowest energy that is looked at, so no onset is given. But it falls under 1 higher up. Counting only energies below 5 eV, it stays there longest from 2.32 eV, and that stretch ends at 2.65 eV. It is over 1 at the plasmon, so no clear window, in which it would stay under 1, opens there.", "At 633 nm, depending on the polarisation, the reflectance runs from 8 to 18%, a contrast of 9 points by the unrounded values.", "Between 0.5 and 5 eV, a small sphere of it in water absorbs with its most prominent peak at 1.25 eV, where its cross-section for each volume is 57 μm² per μm³ and ε is −3.4 + 1.8i for the polarisation that absorbs most. The sphere's plasmon needs ε₁ near −3.5 and a small ε₂.", "From 1.41 eV to 1.60 eV, ε₁ is negative for one polarisation and positive for another, and that is the widest of several such stretches. But to count as hyperbolic it has to be larger in size than ε₂ in both, and no such range is 0.05 eV wide. Within that stretch it comes nearest at 1.47 eV, where ε is −1.2 + 2.5i along a and 0.99 + 1.9i perpendicular to the ab plane."]}, "run_times": {"this_property": ["r²SCAN+rVV10 single point with independent-particle optics (8 atoms, 240 k-points, 120-point k-mesh for the optics, 149 bands, k·p interpolation between the k-points): 1.8 min on 16 vCPUs (Intel Xeon)."]}}